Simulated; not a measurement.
{"formula": "CaCu3Co4O12", "space_group": "Im-3", "property": "a calculation that gave no result", "of": {"calculation": "magnetocrystalline anisotropy", "settings": {"functional": "r2SCAN", "self-consistent": false}}, "method": {"name": "magnetocrystalline anisotropy, for the crystal as relaxed in r²SCAN+U (U = 2.3 eV on Co)", "program": "dft"}, "notes": ["The remaining notes are on the crystal's structure and ground state.", "r²SCAN binds monovalent Cu in oxides too weakly against divalent Cu and the metal, by about 0.1 eV for each Cu atom in our test against measurement. So it makes Cu₂O unstable against CuO and Cu, though the real one is stable.", "r²SCAN+U can choose the wrong magnetic order, or give one to a crystal that really has none."], "caution": "The crystal's structure or ground state is in some doubt; see the notes after the results.", "structure": {"cell": {"a": 7.089}, "sites": [["Ca", "2a", 0, 0, 0], ["Cu", "6b", 0, 0.5, 0.5], ["Co", "8c", 0.25, 0.25, 0.25], ["O", "24g", 0, 0.1751, 0.3095]], "relaxed_in": "r²SCAN+U (U = 2.3 eV on Co)", "starting_structure": "a calculated one from the Materials Project"}, "ground_state": {"method": "r²SCAN+U", "program": "dft", "energy_above_hull_meV_per_atom": 47, "magnetic_order": "ferromagnetic"}, "notes_on_the_results": {"notes": ["No orbital moments are given, since the spins' response to spin–orbit coupling could not be solved. By its cubic symmetry the crystal has no anisotropy of second order.", "The remaining notes are on the crystal's structure and ground state.", "In its magnetic order, a distortion strains the crystal by up to 0.2%, which is averaged out in the structure that is given.", "The ground state's Fermi level lies about 0.2 eV below a gap of about 0.5 eV, with 1 hole between them for every 20 atoms.", "The crystal comes out as a metal with its U, which suits insulators: a U favours moments, and an order of charges or orbitals that would open a gap can be missed."]}, "run_times": {"this_calculation": ["r²SCAN single point with force-theorem magnetic anisotropy, stopped by an error (20 atoms, 6×6×6 k-mesh, spin-polarised): 3.4 min on 16 vCPUs (AMD EPYC)."]}}